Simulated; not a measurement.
{"formula": "Ti6CO2N3", "space_group": "C2/m", "property": "optical response and colour of a metal", "method": {"name": "r²SCAN", "program": "dft", "known_error": "In our tests on 21 metals, its reflectance near 633 nm missed the measured one by 4 percentage points in the median, but by 19 to 28 in copper, TiN and AuAl₂, and in an earlier test by 38 in VN."}, "notes": ["The spectrum is that of independent particles, without local fields or spin–orbit coupling. The free electrons' damping isn't calculated, but taken as 0.1 eV. The transitions between bands are smeared by 0.1 eV, and their lifetimes, which would smooth peaks and dips, are left out.", "A reflectance is a flat surface's at normal incidence, and the colour is that of its mirror reflection in daylight. They and ε are means over polarisations. The film is free-standing and has that mean ε, and the sunlight is AM1.5G. The sphere is far smaller than the wavelength, and a value for a range is a mean over photon energy.", "The lowest plasmon is taken as the first energy at which ε₁ rises through zero with an ε₂ under 2, or under 5 if that zero is sharp. The strongest peak of energy loss can lie far higher. Over 8 eV ε₁ often grazes zero, so the plasmon can be many eV wide, and another zero could have counted. Its energy hasn't been tested against measurement."], "values": {"unscreened_plasma_energy_of_free_electrons_eV": 4.16, "least_unscreened_plasma_energy_over_polarisations_eV": 3.09, "polarisation_of_plasmon_and_onset": "in the direction in which the crystal conducts best", "lowest_plasmon_eV": 12.43, "interband_onset_eV": null, "reflectance_percent": {"450 nm": 46, "550 nm": 67, "633 nm": 73, "650 nm": 74}, "permittivity_at_633_nm": {"ε1": -12, "ε2": 9.4}, "interband_ε2": {"0.5 eV": 83, "0.75 eV": 55, "1 eV": 51, "1.25 eV": 33, "1.5 eV": 19, "2 eV": 8.7, "3 eV": 3.7, "5 eV": 6.3}, "plasmonic_quality_−ε1/ε2_at_633_nm": 1.3, "colour_CIELAB": {"L*": 85, "a*": -2, "b*": 18, "C*": 18}, "sunlight_absorbed_by_an_opaque_piece_percent": 31, "daylight_through_a_10_nm_film_percent": 46, "width_of_hyperbolic_range_eV": 0.0, "absorption_of_a_small_sphere_in_water_um2_per_um3": {"400 to 700 nm": 40, "700 to 1350 nm": 3.5}, "mean_interband_ε2_from_800_to_2500_nm": 45}, "structure": {"cell": {"a": 5.226, "b": 9.082, "c": 5.205, "beta": 109.43}, "sites": [["Ti", "4i", 0.232, 0, 0.739], ["Ti", "8j", 0.2464, 0.1579, 0.2661], ["C", "2a", 0, 0, 0], ["O", "4g", 0, 0.3321, 0], ["N", "2d", 0, 0.5, 0.5], ["N", "4h", 0, 0.1701, 0.5]], "relaxed_in": "r²SCAN", "starting_structure": "a calculated one from the Alexandria database"}, "ground_state": {"method": "r²SCAN", "program": "dft", "energy_above_hull_meV_per_atom": 14, "magnetic_order": "none"}, "notes_on_the_results": {"notes": ["The free electrons' plasma energy is 4.16 eV (5.0 at 12° from a, 4.2 along b and 3.1 at 31° from c). The plasmon is given for light polarised in the direction in which the crystal conducts best. That polarisation's ε₁ first rises through zero at 3.07 eV, but with an ε₂ of 3.4 that is too damped to count as a plasmon. With such a loss a zero counts only if its width is under a fifth of its energy, and this one's width is 1.23 eV. The lowest zero that is sharp, or has little loss, is the plasmon at 12.43 eV.", "Up to 8 eV, the mean ε₂ of the transitions between bands has local peaks of 7.7 at 5.4 eV and 9.1 at 7.4 eV. For light polarised in the direction in which the crystal conducts best, the ε₂ of the transitions between bands is already over 1 at 0.3 eV, the lowest energy that is looked at, so no onset is given. A clear window, in which it stays under 1 just above the plasmon, is looked for only where the plasmon lies under 5 eV.", "At 633 nm, depending on the polarisation, the reflectance runs from 70 to 75%, a contrast of 5 points.", "Between 0.5 and 5 eV, a small sphere of it in water absorbs with its most prominent peak at 2.76 eV, where its cross-section for each volume is 64 μm² per μm³ and ε is −2.0 + 3.6i for the polarisation that absorbs most. The sphere's plasmon needs ε₁ near −3.5 and a small ε₂.", "From 3.06 eV to 3.27 eV, ε₁ is negative for one polarisation and positive for another, and that is the widest of several such stretches. But to count as hyperbolic it has to be larger in size than ε₂ in both, and no such range is 0.05 eV wide. Within that stretch it comes nearest at 3.18 eV, where ε is −0.71 + 3.1i perpendicular to the ab plane and 0.69 + 3.3i along a."]}, "run_times": {"this_property": ["r²SCAN single point with independent-particle optics (12 atoms, 525 k-points, 124 bands, k·p interpolation between the k-points): 44 s on 16 vCPUs (AMD EPYC)."]}}